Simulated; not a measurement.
{"formula": "Na3Mg2H7", "space_group": "I4/mmm", "property": "refractive index and optical absorption", "method": {"name": "r²SCAN by independent particles, moved to HSE06's gap, without excitons, local fields, phonons or spin–orbit coupling", "program": "dft", "known_error": "In our tests on 54 crystals with direct gaps over 1.2 eV, it missed the refractive index measured below the gap by 3% on average, while Abbe numbers were about a quarter too high, and absorption near the edge was often only half the measured."}, "notes": ["Coordinates of k are in the reciprocal axes of the conventional cell.", "The remaining notes are on the crystal's structure and ground state.", "The gap in r²SCAN is typically 20 to 30% too narrow, by our tests."], "values": {"refractive_index_at_long_wavelengths": 1.74, "electronic_permittivity": 3.03, "refractive_index_at_589_nm": 1.79, "refractive_index_at_589_nm_by_polarisation": {"across c": 1.79, "along c": 1.78}, "birefringence_at_long_wavelengths": 0.009, "birefringence_at_589_nm": 0.01, "abbe_number": 22, "onset_of_direct_absorption_at_1_per_μm_eV": 4.52, "onset_above_band_gap_eV": 0.31, "onset_of_direct_absorption_at_10_per_μm_eV": 5.69, "direct_absorption_at_589_nm_per_μm": 0, "efficiency_of_an_ideal_solar_cell_0.5_μm_thick_by_direct_absorption_percent": 0.0}, "structure": {"cell": {"a": 3.801, "c": 19.632}, "sites": [["Na", "2a", 0, 0, 0], ["Na", "4e", 0, 0, 0.1874], ["Mg", "4e", 0, 0, 0.4013], ["H", "2b", 0, 0, 0.5], ["H", "4e", 0, 0, 0.3016], ["H", "8g", 0, 0.5, 0.0972]], "relaxed_in": "r²SCAN", "starting_structure": "a calculated one, made by putting other elements into a structure from the Materials Project or the Crystallography Open Database and relaxing it with the learned potential PET-OMat"}, "ground_state": {"method": "r²SCAN", "program": "dft", "energy_above_hull_meV_per_atom": 16, "magnetic_order": "none"}, "notes_on_the_results": {"notes": ["Every transition is moved up by 0.42 eV, which makes the least direct gap 4.43 eV, as in HSE06. The band gap in HSE06 is 4.21 eV, and without phonons nothing is absorbed between the two.", "The transition across r²SCAN's least direct gap, at a point near k = (0.44, 0, 0.93), is weak: its Kane energy 2|p|²/m is 0.04 eV, as a mean over polarisations (0.05 across c and 0.04 along c). The first transition at that point whose mean Kane energy is 1 eV or more lies 1.88 eV higher.", "Some polarisation reaches 1 per μm at 4.48 eV, and at 4.81 eV all of them do, a spread of 0.33 eV. By axis, it is first reached at 4.81 eV across c and 4.48 eV along c.", "Up to 11 eV, the mean ε₂, smoothed by 0.1 eV, has a peak of 7.8 at 6.9 eV.", "The onsets share the error of HSE06's gap. In our tests on crystals other than halides to which it gave 4 to 6 eV, HSE06 missed 14 measured band gaps by 0.4 eV on average, nearly always too narrow, and 28 edges of absorption by as much, either way."]}, "run_times": {"this_property": ["HSE06 single point with band energies (12 atoms, 49 k-points, bands at 6 k-points): 6 s on 16 vCPUs (Intel Xeon).", "r²SCAN single point with independent-particle optics (12 atoms, 128 k-points, 64-point k-mesh for the optics, 60 bands, k·p interpolation between the k-points): 24 s on 4 vCPUs (Intel Xeon).", "r²SCAN single point with independent-particle optics (12 atoms, 128 k-points, 1 k-point for the optics, 20 empty bands): 10 s on 4 vCPUs (Intel Xeon).", "Together these used 3.9 vCPU-minutes."]}}